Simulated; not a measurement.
{"formula": "CsRb5Cl6", "space_group": "C2/m", "property": "spin–orbit splittings at the band edges", "method": {"name": "r²SCAN with spin–orbit coupling", "program": "dft", "known_error": "In our tests on 11 semiconductors with no atom heavier than tellurium, r²SCAN's split-off energies were typically 5% under the measured ones (in Carrier and Wei, arXiv:cond-mat/0403409), while its gaps are usually too narrow, and its spin splittings have had only one test against measurement (Sakano et al., arXiv:1205.3005)."}, "notes": ["The bands, and so the gap, were made self-consistent with spin–orbit coupling, with no atom moved.", "The crystal has an inversion, which with time reversal keeps every level twofold, so no band's spins are split.", "The remaining notes are on the crystal's structure and ground state.", "The gap of a halide in r²SCAN+rVV10 is typically 25 to 35% too narrow, by our tests."], "caution": "Some of these results are doubtful; see the notes after them.", "structure": {"cell": {"a": 8.103, "b": 14.027, "c": 8.096, "beta": 109.51}, "sites": [["Cs", "2a", 0, 0, 0], ["Rb", "2d", 0, 0.5, 0.5], ["Rb", "4g", 0, 0.3328, 0], ["Rb", "4h", 0, 0.1643, 0.5], ["Cl", "4i", 0.2587, 0, 0.7454], ["Cl", "8j", 0.2428, 0.3283, 0.7442]], "relaxed_in": "r²SCAN+rVV10", "starting_structure": "a calculated one from the Alexandria database"}, "values": {"r²SCAN_gap_without_the_coupling_eV": 5.62, "r²SCAN_gap_with_the_coupling_eV": 5.57, "valence_top_at": "Γ", "conduction_bottom_at": "Γ", "valence_spin_splitting_meV": 0, "valence_spin_splitting_coefficient_α_eV_Å": 0, "conduction_spin_splitting_meV": 0, "conduction_spin_splitting_coefficient_α_eV_Å": 0}, "ground_state": {"method": "r²SCAN+rVV10", "program": "dft", "energy_above_hull_meV_per_atom": 14, "magnetic_order": "none"}, "notes_on_the_results": {"notes": ["Without the coupling, the valence edge at Γ has three levels within 13 meV. With it, the second pair of levels there lies 8.5 meV lower than the first, and the third 143 meV lower. The closest fit to one threefold level has a split-off energy of 139 meV. That doesn't count as a value, since without the coupling another level lies only 131 meV beyond them, and may be among those pairs.", "Without the coupling, the conduction edge isn't a threefold level that lies clear of the other bands, so it gets no split-off energy."]}, "run_times": {"this_property": ["r²SCAN single point, 2 runs (12 atoms): 9 s (3×3×3 k-mesh) and 18 s (96 k-points) on 4 vCPUs (AMD EPYC).", "r²SCAN single point with band energies (12 atoms, 3×3×3 k-mesh, bands at 75 k-points): 9 s on 16 vCPUs (AMD EPYC).", "r²SCAN single point with band energies (12 atoms, 3×3×3 k-mesh, bands at 5 k-points): 8 s on 4 vCPUs (AMD EPYC).", "r²SCAN+SOC single point with band energies (12 atoms, 3×3×3 k-mesh, with a search for the band edges over many further k-points): 7 s on 16 vCPUs (AMD EPYC).", "Together these used 6.6 vCPU-minutes."]}}